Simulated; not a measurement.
{"material": "amorphous Hf₆₀Nb₂₆Zr₈Ge₆ oxide", "family": "optical oxide films and glasses", "design": {"base": "Hf", "second": "Zr", "second_percent": 8, "third": "Ge", "third_percent": 6, "fourth": "Nb", "fourth_percent": 26}, "nominal_atomic_percent": {"Ge": 1.92, "Hf": 19.17, "Nb": 8.31, "O": 68.05, "Zr": 2.56}, "method": "One cell of this glass, which learned potentials quenched from the melt and DFT then relaxed. One cell's values scatter about the glass's. Springs kept the hot anions from pairing. So fast a quench leaves more disorder than a real glass has, and the composition may really crystallise or unmix. VASP then calculated the cells in r²SCAN+rVV10 at one k-point, without spin. A cell counts as relaxed if no force is over 0.15 eV/Å. A learned potential proposes how the ions follow a strain or a field, and directions in which it slides are pinned. That can leave one cell's modulus a fifth too high. The moduli are Voigt's averages, an upper bound. Neighbours are counted within 1.32 times the cation's usual distance to its three nearest anions, and their means are over the cations. The mean bond length averages each kind of bond's median. The formation energy is from the elements' crystals and molecules, whose runs had their own cutoff and k-meshes, with no correction. The electrons' responses are plain r²SCAN's. The spectrum is of independent electrons on a finer mesh, with the empty bands raised by HSE06's shift. Tauc's line is fitted where α is 30,000 to 200,000 per cm, and no gap is given where it ends well below the cells' lowest transitions. The index is at 633 nm, from ε∞ in a finite field, with that spectrum's dispersion.", "check_against_measurements": {"summary": "Against measurements on dense films and bulk glasses of oxides and oxynitrides, this method's mean error, and its root-mean-square error in a change, were: density 1% low and 5% (45 cases); Young's modulus 18% low and 21% (29 cases); index 1% high and 3% (34 cases); dielectric constant κ 3% low and 37% (76 cases); Tauc gap 13% low and 23% (31 cases, and 1 with no value). Over amorphous materials of all sorts, they were 1% high and 2% for 50 bond lengths, and 1% high and 13% for 53 coordination numbers. No formation energy or thermal conductivity was compared.", "properties": {"density": {"bar": "met", "least_change_taken_as_resolved": "12%"}, "Young's modulus": {"bar": "missed, with an error in a change of 21% (23% among films), against a bar of 11% and 64% for predicting no change", "least_change_taken_as_resolved": "26%"}, "refractive index": {"bar": "missed, with an error in a change of 4.1% among films, against a bar of 3.5% and 19% for predicting no change", "least_change_taken_as_resolved": "7%"}, "dielectric constant κ": {"bar": "missed, with an error in a change of 37% (45% among films), against a bar of 15% and 90% for predicting no change", "least_change_taken_as_resolved": "57%"}, "Tauc gap": {"bar": "missed, with an error in a change of 23%, against a bar of 9% and 39% for predicting no change", "least_change_taken_as_resolved": "26%"}, "mean bond length": {"bar": "missed, with an error in a change of 2.7% among films, against a bar of 2% and 22% for predicting no change", "least_change_taken_as_resolved": "4%"}, "mean coordination number": {"bar": "missed, with an error in a change of 13% (15% among films), against a bar of 10% and 69% for predicting no change", "least_change_taken_as_resolved": "17%"}}}, "atoms_in_the_cell": {"Ge": 2, "Hf": 19, "Nb": 8, "O": 68, "Zr": 3}, "density_g_per_cm3": 7.341, "youngs_modulus_gpa": 129.517, "mean_coordination": 6.219, "mean_bond_length_angstrom": 2.081, "formation_energy_ev_per_atom": -3.36, "static_dielectric_constant": 17.388, "refractive_index": 2.111, "tauc_gap_ev": 4.486, "bulk_modulus_gpa": 112.383, "shear_modulus_gpa": 49.512, "electronic_dielectric_constant": 4.298, "hse06_gap_between_levels_at_gamma_ev": 4.496, "failures": [], "structure_from_the_learned_potential": {"cubic_cell_side_angstrom": 10.889, "positions_angstrom": {"Ge": [[8.137, 3.532, 7.994], [5.453, 5.764, 5.573]], "Hf": [[9.342, 0.983, 10.006], [7.72, 7.29, 1.219], [9.444, 6.578, 9.549], [7.547, 8.15, 4.65], [6.777, 10.38, 1.832], [2.795, 2.188, 5.211], [4.831, 2.192, 2.682], [6.38, 6.58, 8.463], [1.709, 9.329, 3.801], [10.586, 3.313, 5.429], [2.035, 5.896, 5.551], [1.377, 2.324, 9.938], [5.136, 1.427, 7.159], [8.306, 0.418, 6.615], [10.691, 6.637, 3.489], [10.074, 9.668, 1.464], [9.003, 1.823, 3.172], [1.376, 1.386, 2.295], [1.89, 9.737, 10.535]], "Nb": [[10.452, 4.145, 1.259], [10.299, 8.546, 6.477], [2.018, 7.077, 8.646], [2.337, 5.829, 0.66], [4.883, 10.532, 4.555], [4.311, 0.949, 10.351], [5.644, 9.247, 9.664], [7.571, 4.727, 3.162]], "O": [[2.131, 0.493, 3.905], [3.643, 9.204, 4.537], [0.966, 1.672, 6.078], [9.521, 7.823, 7.988], [0.976, 9.587, 5.645], [10.777, 10.346, 10.527], [1.47, 3.989, 0.43], [9.73, 4.862, 10.657], [8.083, 5.309, 8.176], [2.136, 3.459, 8.607], [4.831, 1.661, 4.672], [8.188, 0.378, 8.583], [10.241, 10.343, 7.266], [8.062, 2.884, 9.701], [8.518, 0.056, 0.785], [7.058, 5.381, 1.207], [1.475, 10.043, 1.704], [6.907, 8.65, 8.51], [3.853, 9.931, 10.745], [3.935, 5.86, 4.824], [6.376, 7.252, 6.048], [2.01, 7.709, 10.789], [10.387, 0.436, 2.665], [0.12, 2.892, 3.068], [9.554, 7.789, 0.374], [8.57, 3.269, 1.671], [6.608, 4.728, 4.826], [1.718, 7.233, 4.056], [5.016, 10.781, 8.634], [2.385, 0.594, 9.187], [4.784, 0.134, 2.584], [7.512, 6.782, 10.119], [3.387, 0.479, 6.395], [4.682, 2.311, 9.005], [7.066, 2.387, 7.121], [7.201, 6.711, 3.261], [6.335, 8.658, 0.619], [4.047, 3.067, 6.64], [3.724, 5.685, 1.654], [8.51, 9.511, 5.767], [9.289, 5.601, 2.398], [5.041, 2.427, 0.623], [7.147, 1.151, 2.932], [9.458, 7.44, 5.026], [10.656, 2.224, 0.443], [0.021, 5.317, 4.946], [6.13, 3.65, 2.505], [4.695, 7.676, 9.173], [2.973, 5.963, 7.371], [6.217, 10.882, 6.072], [0.731, 5.755, 1.862], [8.808, 3.676, 4.203], [9.666, 3.424, 7.162], [1.784, 3.89, 5.48], [9.29, 1.456, 5.179], [3.065, 5.642, 9.769], [10.797, 8.597, 3.038], [5.436, 5.224, 7.25], [0.01, 1.453, 8.753], [0.522, 6.227, 9.183], [5.693, 4.786, 9.685], [8.268, 8.972, 2.437], [2.599, 1.401, 0.573], [6.266, 9.464, 3.798], [0.944, 7.242, 6.792], [2.955, 2.686, 3.1], [1.769, 9.021, 8.549], [6.012, 0.195, 10.888]], "Zr": [[1.285, 0.166, 7.348], [6.641, 3.739, 0.205], [3.939, 4.263, 8.412]]}}, "structure_relaxed_by_dft": {"cubic_cell_side_angstrom": 10.847, "positions_angstrom": {"Ge": [[8.121, 3.522, 7.963], [5.439, 5.714, 5.529]], "Hf": [[9.282, 0.98, 9.995], [7.656, 7.286, 1.192], [9.417, 6.529, 9.536], [7.517, 8.131, 4.591], [6.696, 10.345, 1.849], [2.779, 2.179, 5.178], [4.877, 2.187, 2.711], [6.371, 6.6, 8.369], [1.692, 9.287, 3.794], [10.538, 3.28, 5.377], [2.027, 5.857, 5.534], [1.359, 2.333, 9.888], [5.124, 1.437, 7.116], [8.26, 0.412, 6.604], [10.65, 6.605, 3.487], [10.015, 9.628, 1.489], [8.95, 1.772, 3.126], [1.392, 1.375, 2.286], [1.878, 9.729, 10.508]], "Nb": [[10.437, 4.121, 1.273], [10.233, 8.509, 6.454], [2.033, 7.079, 8.596], [2.343, 5.843, 0.659], [4.798, 10.487, 4.571], [4.296, 0.96, 10.299], [5.622, 9.232, 9.601], [7.554, 4.688, 3.118]], "O": [[2.156, 0.461, 3.907], [3.616, 9.105, 4.53], [0.961, 1.645, 6.046], [9.484, 7.777, 7.968], [0.966, 9.532, 5.649], [10.7, 10.283, 10.503], [1.482, 3.961, 0.447], [9.716, 4.807, 10.604], [8.072, 5.296, 8.166], [2.125, 3.465, 8.563], [4.822, 1.67, 4.692], [8.127, 0.35, 8.582], [10.167, 10.299, 7.251], [8.045, 2.861, 9.667], [8.483, 0.127, 0.893], [7.142, 5.357, 1.133], [1.483, 9.989, 1.711], [6.858, 8.661, 8.398], [3.851, 9.889, 10.669], [3.913, 5.796, 4.785], [6.36, 7.213, 5.999], [2.005, 7.716, 10.763], [10.387, 0.409, 2.703], [0.118, 2.867, 3.066], [9.518, 7.737, 0.416], [8.526, 3.226, 1.663], [6.592, 4.669, 4.788], [1.704, 7.197, 4.05], [4.993, 10.759, 8.583], [2.387, 0.626, 9.119], [4.728, 0.132, 2.58], [7.477, 6.853, 10.036], [3.412, 0.434, 6.334], [4.703, 2.328, 8.973], [7.052, 2.366, 7.09], [7.191, 6.664, 3.225], [6.269, 8.655, 0.635], [4.006, 3.055, 6.619], [3.733, 5.74, 1.658], [8.475, 9.472, 5.734], [9.296, 5.52, 2.41], [4.983, 2.399, 0.641], [7.025, 1.218, 2.921], [9.416, 7.401, 5.013], [10.638, 2.186, 0.488], [0.001, 5.287, 4.943], [6.062, 3.72, 2.412], [4.668, 7.656, 9.089], [2.992, 5.952, 7.335], [6.195, 10.832, 6.046], [0.75, 5.728, 1.864], [8.77, 3.616, 4.168], [9.646, 3.394, 7.132], [1.765, 3.862, 5.438], [9.239, 1.417, 5.136], [3.074, 5.631, 9.74], [10.731, 8.57, 3.059], [5.443, 5.184, 7.21], [10.823, 1.441, 8.734], [0.548, 6.224, 9.183], [5.685, 4.791, 9.643], [8.205, 8.943, 2.455], [2.564, 1.35, 0.543], [6.209, 9.439, 3.795], [0.957, 7.21, 6.793], [2.956, 2.644, 3.079], [1.762, 9.021, 8.511], [6.008, 0.212, 10.832]], "Zr": [[1.268, 0.149, 7.317], [6.601, 3.716, 0.183], [3.937, 4.267, 8.387]]}}, "run_times": ["melt and quench on the learned potential PET-MAD-S 1.6 (with VASP's single points, to correct its pressure), 6 runs (97 to 101 atoms): 7,097 to 10,020 s each on 4 vCPUs (AMD EPYC).", "r²SCAN+rVV10 relaxation in VASP, 6 runs (97 to 101 atoms): 613 to 4,834 s each on 16 vCPUs (AMD EPYC).", "r²SCAN response to a field in VASP, 4 runs (97 to 100 atoms): 2,394 to 2,616 s each on 16 vCPUs (AMD EPYC).", "r²SCAN+rVV10 force constants in VASP, 4 runs (97 to 100 atoms): 1,279 to 1,652 s each on 16 vCPUs (AMD EPYC, Intel Xeon).", "r²SCAN+rVV10 elastic constants in VASP, 6 runs (97 to 101 atoms): 1,692 to 5,293 s each on 16 vCPUs (AMD EPYC, Intel Xeon).", "HSE06 levels in VASP, 4 runs (97 to 100 atoms): 280 to 407 s each on 16 vCPUs (AMD EPYC).", "r²SCAN optical spectrum in VASP, 4 runs (97 to 100 atoms): 691 to 1,100 s each on 16 vCPUs (AMD EPYC)."]}